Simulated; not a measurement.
{"formula": "Ca4O3F2", "space_group": "C2/m", "property": "spin–orbit splittings at the band edges", "method": {"name": "r²SCAN with spin–orbit coupling", "program": "dft", "known_error": "In our tests on 11 semiconductors with no atom heavier than tellurium, r²SCAN's split-off energies were typically 5% under the measured ones (in Carrier and Wei, arXiv:cond-mat/0403409), while its gaps are usually too narrow, and its spin splittings have had only one test against measurement (Sakano et al., arXiv:1205.3005)."}, "notes": ["The bands, and so the gap, were made self-consistent with spin–orbit coupling, with no atom moved.", "The crystal has an inversion, which with time reversal keeps every level twofold, so no band's spins are split.", "The remaining notes are on the crystal's structure and ground state.", "The gap in r²SCAN is typically 20 to 30% too narrow, by our tests."], "structure": {"cell": {"a": 11.384, "b": 3.371, "c": 8.601, "beta": 123.66}, "sites": [["Ca", "4i", 0.23, 0, 0.2945], ["Ca", "4i", 0.4077, 0, 0.108], ["O", "2a", 0, 0, 0], ["O", "4i", 0.1988, 0, 0.8134], ["F", "4i", 0.3668, 0, 0.6199]], "relaxed_in": "r²SCAN", "starting_structure": "a calculated one from the Alexandria database"}, "values": {"r²SCAN_gap_without_the_coupling_eV": 4.68, "r²SCAN_gap_with_the_coupling_eV": 4.68, "valence_top_at": "Γ", "conduction_bottom_at": "Γ", "valence_spin_splitting_meV": 0, "valence_spin_splitting_coefficient_α_eV_Å": 0, "conduction_spin_splitting_meV": 0, "conduction_spin_splitting_coefficient_α_eV_Å": 0}, "ground_state": {"method": "r²SCAN", "program": "dft", "energy_above_hull_meV_per_atom": 75, "magnetic_order": "none"}, "notes_on_the_results": {"notes": ["Without the coupling, neither edge is a threefold level that lies clear of the other bands, so no split-off energy is given."]}, "run_times": {"this_property": ["r²SCAN+SOC single point with band energies (9 atoms, 81 k-points, with a search for the band edges over many further k-points): 13 s on 16 vCPUs (AMD EPYC)."]}}